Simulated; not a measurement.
{"formula": "CaSnSiS4", "space_group": "P2_1/m", "property": "large polarons", "method": {"name": "r²SCAN+rVV10, by Fröhlich's model and Feynman's solution of it, from the band masses, the Born charges and the vibrations at Γ, with the response to a field in r²SCAN", "program": "dft", "known_error": "In our tests on six simple semiconductors and halides, the electrons' coupling lay within 20% of the value that follows from measurements in five (listed by Devreese, arXiv:cond-mat/0004497) and was half of it in CuCl (whose measured phonon we took from memory), and holes, edges of d or f bands and compounds of Pb, Bi or Po weren't tested."}, "notes": ["The values leave out spin–orbit coupling.", "The remaining notes are on the crystal's structure and ground state.", "The gap in r²SCAN+rVV10 is typically 20 to 30% too narrow, by our tests."], "caution": "Some of these results are doubtful; see the notes after them.", "values": {"electron_frohlich_coupling": null, "electron_polaron_binding_meV": null, "electron_polaron_mass_m_e": null, "hole_frohlich_coupling": null, "hole_polaron_binding_meV": null, "hole_polaron_mass_m_e": null, "mean_longitudinal_polar_phonon_meV": null}, "structure": {"cell": {"a": 6.584, "b": 6.489, "c": 7.875, "beta": 107.93}, "sites": [["Ca", "2e", 0.2401, 0.25, 0.068], ["Sn", "2e", 0.2404, 0.25, 0.5967], ["Si", "2e", 0.7642, 0.25, 0.1938], ["S", "2e", 0.5883, 0.25, 0.3727], ["S", "2e", 0.589, 0.25, 0.9178], ["S", "4f", 0.0176, 0.0027, 0.7567]], "relaxed_in": "r²SCAN+rVV10", "starting_structure": "a calculated one from the Alexandria database"}, "ground_state": {"method": "r²SCAN+rVV10", "program": "dft", "energy_above_hull_meV_per_atom": 55, "magnetic_order": "none"}, "notes_on_the_results": {"notes": ["A vibration at Γ is imaginary, at 72i cm⁻¹, so the crystal would distort. That vibration's kinetic energy is 64% S and 28% Sn. The model can't be solved with that vibration. ε∞, which doesn't depend on the vibrations, is 6.42."]}, "run_times": {"this_property": ["r²SCAN+rVV10 finite-difference Γ-point phonons with their ground state (14 atoms, 60 k-points): 2.1 min on 16 vCPUs (Intel Xeon).", "r²SCAN DFPT permittivity and Born charges with their ground state (14 atoms, 60 k-points, further k-points of its own for the field's response): 25 s on 16 vCPUs (Intel Xeon).", "r²SCAN+rVV10 single point with band energies, 2 runs (14 atoms, 30 k-points): 16 s (bands at 105 k-points) and 24 s (bands at 196 k-points) on 16 vCPUs (Intel Xeon).", "r²SCAN+rVV10 single point with band energies, 5 runs (14 atoms, 30 k-points): from 9 s (bands at 1 k-point) to 13 s (bands at 5 k-points) on 4 vCPUs (Intel Xeon), summing to 58 s.", "Together these used 55 vCPU-minutes."]}}